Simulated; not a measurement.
{"formula": "La2AgP2O", "space_group": "C2/m", "property": "effective masses", "method": {"name": "r²SCAN without spin–orbit coupling or phonons, as the bare bands' conductivity masses, averaged over each edge's carriers at 300 K", "program": "The DFT code and BoltzTraP2 26.3.1", "known_error": "In our tests against HSE06 with spin–orbit coupling, r²SCAN's mean masses were 8% off for the electrons of 12 semiconductors and 13% off for the holes of nine, which were mostly too light."}, "notes": ["A carrier's mass is the harmonic mean over directions.", "The distance to the next band is the least at one k-point, among the states within 0.1 eV of the edge.", "Coordinates of k are in the reciprocal axes of the conventional cell.", "The remaining notes are on the crystal's structure and ground state.", "r²SCAN puts Cu's and Ag's filled d levels too high, so such a compound's gap is typically 0.6 to 1.1 eV too narrow, and can close."], "values": {"electron_mass_mₑ": 0.45, "electron_masses_by_direction_mₑ": {"at 17° from the normal to the ab plane": 0.24, "along b": 0.51, "at 17° from a": 2.1}, "electron_density_of_states_mass_mₑ": 0.9, "effective_density_of_conduction_states_at_300_K_per_cm3": 2.1e+19, "conduction_bottom_at": "near k = (0.5, 0, −0.39)", "distance_to_the_next_conduction_band_eV": 0.77, "hole_mass_mₑ": 0.55, "hole_masses_by_direction_mₑ": {"along b": 0.28, "at 12° from the normal to the ab plane": 0.58, "at 12° from a": 4.8}, "hole_density_of_states_mass_mₑ": 1.1, "effective_density_of_valence_states_at_300_K_per_cm3": 2.7e+19, "valence_top_at": "Γ", "distance_to_the_next_valence_band_eV": 0.3}, "structure": {"cell": {"a": 15.312, "b": 4.34, "c": 10.157, "beta": 131.01}, "sites": [["La", "4i", 0.1339, 0, 0.3119], ["La", "4i", 0.1726, 0, 0.7307], ["Ag", "4i", 0.4109, 0, 0.1223], ["P", "4i", 0.1517, 0, 0.0312], ["P", "4i", 0.454, 0, 0.55], ["O", "4i", 0.278, 0, 0.6286]], "relaxed_in": "r²SCAN", "starting_structure": "a calculated one, made by putting other elements into a structure from the Materials Project or the Crystallography Open Database and relaxing it with the learned potential PET-OMat"}, "ground_state": {"method": "r²SCAN", "program": "dft", "energy_above_hull_meV_per_atom": 6, "magnetic_order": "none"}, "run_times": {"this_property": ["r²SCAN single point with band energies, 6 runs (12 atoms, 81 k-points): from 10 s (bands at 186 k-points) to 16 s (bands at 320 k-points) on 16 vCPUs (AMD EPYC), summing to 77 s.", "r²SCAN single point with band energies (12 atoms, 81 k-points, bands at 1 k-point): 15 s on 4 vCPUs (AMD EPYC).", "BoltzTraP2, band interpolation and Boltzmann transport (12 atoms, 3 bands, 699 irreducible k-points): 24 s on 4 vCPUs (AMD EPYC).", "Together these used 23 vCPU-minutes."]}}